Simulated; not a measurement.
{"formula": "K2SiO3", "space_group": "P2_1/c", "property": "relaxed structure and ground state", "method": {"name": "PBEsol", "program": "dft", "in_general": "The crystal is relaxed with density functional theory in a plane-wave PAW code, using PBEsol, a GGA functional, with spin. DFT starts from a learned potential's guess (PET-MAD or PET-OMat) where that lies near the starting structure, and from the starting structure too where the guess goes far. A few collinear magnetic orders are tried wherever a moment survives, and the relaxation keeps the starting symmetry unless such an order lowers it. All this is at 0 K, for perfectly ordered crystals, without zero-point energy, spin–orbit coupling, a Hubbard U or long-range dispersion forces."}, "values": {"volume_Å3_per_atom": 16.63, "density_g_per_cm3": 2.57, "formation_energy_eV_per_atom": -2.382, "band_gap_eV": 3.95, "least_direct_gap_eV": 3.95, "magnetic_order": "none"}, "structure": {"cell": {"a": 6.244, "b": 12.792, "c": 15.686, "beta": 107.13}, "sites": [["K", "4e", 0.0192, 0.1119, 0.4183], ["K", "4e", 0.1102, 0.1197, 0.861], ["K", "4e", 0.1122, 0.6977, 0.3001], ["K", "4e", 0.2713, 0.584, 0.5277], ["K", "4e", 0.3463, 0.505, 0.7803], ["K", "4e", 0.4255, 0.6431, 0.9973], ["Si", "4e", 0.1718, 0.12, 0.6357], ["Si", "4e", 0.2727, 0.1497, 0.1021], ["Si", "4e", 0.4692, 0.2448, 0.287], ["O", "4e", 0.0658, 0.586, 0.8523], ["O", "4e", 0.0998, 0.0612, 0.1154], ["O", "4e", 0.1303, 0.2366, 0.5833], ["O", "4e", 0.2753, 0.7327, 0.6557], ["O", "4e", 0.2859, 0.0412, 0.5816], ["O", "4e", 0.3044, 0.1939, 0.3379], ["O", "4e", 0.3505, 0.1436, 0.7377], ["O", "4e", 0.3918, 0.1278, 0.0264], ["O", "4e", 0.4734, 0.1687, 0.1998]], "relaxed_in": "PBEsol", "starting_structure": "a measured one from the Crystallography Open Database", "before_relaxation": {"space_group": "P2_1/c", "cell": {"a": 6.27, "b": 12.808, "c": 15.788, "beta": 107.47}, "sites": [["K", "4e", 0.0203, 0.1136, 0.4194], ["K", "4e", 0.1092, 0.1185, 0.8619], ["K", "4e", 0.1189, 0.6938, 0.3005], ["K", "4e", 0.2738, 0.5856, 0.5283], ["K", "4e", 0.3442, 0.5062, 0.7802], ["K", "4e", 0.4253, 0.645, 0.9961], ["Si", "4e", 0.1718, 0.1206, 0.6372], ["Si", "4e", 0.2729, 0.1506, 0.1034], ["Si", "4e", 0.467, 0.245, 0.2875], ["O", "4e", 0.0604, 0.5869, 0.8501], ["O", "4e", 0.1018, 0.0627, 0.1131], ["O", "4e", 0.1327, 0.2363, 0.5846], ["O", "4e", 0.28, 0.7324, 0.655], ["O", "4e", 0.2825, 0.0426, 0.5838], ["O", "4e", 0.3049, 0.1966, 0.3375], ["O", "4e", 0.3492, 0.1441, 0.7373], ["O", "4e", 0.3991, 0.1306, 0.0325], ["O", "4e", 0.4681, 0.1689, 0.2026]]}}, "measured": ["Measured at an unlisted temperature: a = 6.270 Å, b = 12.808 Å, c = 15.788 Å and β = 107.47° (Revue de Chimie Minerale 18, 593, 1981; COD 1530995). The relaxed volume is 1.0% smaller. In the measured cell, the relaxed fractional coordinates put every atom within 0.10 Å of its measured place."], "notes_on_the_results": {"notes": ["Relaxed K₂SiO₃: space group P2_1/c, 72 atoms in the primitive cell, 16.63 Å³ per atom, 2.57 g/cm³", "Neighbours: K1 has 6 O at 2.68 to 2.94 Å. K2 has 6 O (5 at 2.67 to 2.79 and 1 at 3.23 Å). K3 has 6 O at 2.61 to 2.92 Å [1 more O at 3.44 Å]. K4 has 5 O at 2.55 to 2.81 Å [1 more O at 3.47 Å]. K5 has 6 O at 2.57 to 2.78 Å [1 more O at 3.46 Å]. K6 has 6 O at 2.72 to 3.31 Å [2 more O at 3.53 to 3.58 Å]. Si1, Si2 and Si3 have 4 O at 1.60 to 1.69 Å [SiO₄ tetrahedron, angles 103 to 118°]. O1 and O5 have 1 Si at 1.61 Å and 5 K at 2.57 to 3.23 Å. O2 and O6 have 1 Si at 1.61 to 1.62 Å and 5 K at 2.68 to 2.85 Å. O3, O7 and O9 have 2 Si at 1.68 to 1.69 Å (129 to 133° apart) and 2 K at 2.61 to 2.94 Å. O4 has 1 Si at 1.61 Å and 5 K (4 at 2.72 to 2.88 and 1 at 3.31 Å). O8 has 1 Si at 1.60 Å and 4 K (3 at 2.55 to 2.81 and 1 at 3.21 Å). The shortest Si–Si distance is 3.05 Å, K–Si 3.21 Å and K–K 3.35 Å.", "Formation energy: −2.382 eV per atom, from bcc K (space group Im-3m), Si (space group Fd-3m) and O₂ molecules.", "Magnetism: no moments survive from a start with parallel spins.", "Band gap (PBEsol): 3.95 eV, direct, at Γ. The valence bands are as high at the zone-boundary point k = (0, 0.5, 0.5), to within 0.01 eV. Here k is in the reciprocal axes of the conventional cell."]}, "run_times": {"this_calculation": ["The learned potential PET-MAD, first guess at the structure, which DFT may not use (72 atoms): 20 s on 4 vCPUs (AMD EPYC).", "PBEsol single point, 2 runs (72 atoms): 31 s (8 k-points, spin-polarised) and 4.0 min (45 k-points) on 16 vCPUs (Intel Xeon).", "PBEsol relaxation (72 atoms, 8 k-points, 6 steps): 32 s on 16 vCPUs (AMD EPYC).", "PBEsol single point with band energies, 2 runs (72 atoms, 8 k-points): 38 s (bands at 20 k-points) and 47 s (bands at 37 k-points) on 16 vCPUs (AMD EPYC).", "Together these used 1.7 vCPU-hours."]}}